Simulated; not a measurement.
{"material": "amorphous Hf₇₀Al₂₂Zr₈ oxynitride with 30% N", "nominal_atomic_percent": {"Al": 8.32, "Hf": 26.48, "N": 18.65, "O": 43.52, "Zr": 3.03}, "how_its_cells_were_made": "The learned potential PET-MAD-S 1.6 cooled 6 melts of about 98 atoms (starting temperature 4300 to 4400 K) at 94 to 97 K/ps, with its pressure corrected to DFT's, to 45% of their starting temperature, and then to 300 K in a few ps. VASP, in r²SCAN+rVV10 without spin, then relaxed each glass's atoms and volume at 0 K. Springs kept the hot anions from pairing. So fast a quench leaves more disorder than a real glass has, and the composition may really crystallise or unmix.", "cell": "Number 4 of 6. One cell's values scatter about the glass's.", "atoms_in_the_cell": {"Al": 8, "Hf": 26, "N": 18, "O": 43, "Zr": 3}, "structure": {"method": "A learned potential's quench, last relaxed in r²SCAN+rVV10 by our DFT code.", "cubic_cell_side_angstrom": 10.703, "positions_angstrom": {"Al": [[4.37, 7.91, 6.09], [4.89, 8.75, 3.48], [7.33, 9.51, 7.68], [4.08, 9.03, 0.92], [9.58, 3.2, 7.08], [1.92, 0.54, 7.35], [3.92, 4.61, 5.48], [0.95, 8.88, 1.28]], "Hf": [[7.6, 8.37, 4.93], [3.34, 6.33, 0.86], [7.27, 10.26, 1.82], [5.53, 2.63, 3.51], [8.19, 2.57, 1.75], [10.16, 10.28, 5.57], [4.04, 1.31, 0.92], [5.66, 5.93, 2.97], [0.55, 2.56, 9.99], [0.13, 0.86, 2.29], [7.69, 1.42, 5.56], [9.22, 9.44, 10.11], [6.01, 4.21, 10.62], [4.59, 9.57, 8.85], [1.52, 5.27, 7.52], [7.76, 1.5, 9.12], [8.38, 6.32, 8.36], [2.84, 0.14, 3.93], [1.31, 8.15, 7.9], [2.28, 3.69, 2.45], [4.31, 6.35, 8.62], [0.94, 2.49, 5.08], [8.28, 4.55, 4.3], [6.37, 4.34, 6.9], [6.57, 7.75, 0.03], [10.12, 6.75, 5.7]], "N": [[5.66, 4.47, 4.72], [0.79, 9.86, 7.01], [3.55, 1.99, 2.94], [7.9, 10.12, 5.96], [9.65, 8.43, 4.64], [4.78, 7.55, 2.02], [7.74, 8.19, 9.05], [0.77, 0.53, 4.32], [9.69, 1.78, 5.87], [10.44, 6.38, 7.91], [7.65, 2.63, 3.88], [3.96, 6.06, 6.59], [2.27, 6.41, 9.12], [8.2, 8.48, 1.13], [6.4, 5.36, 8.72], [4.59, 7.81, 10.01], [8.38, 4.53, 6.49], [6.82, 2.34, 7.29]], "O": [[4.29, 3.46, 6.9], [8.11, 0.42, 0.11], [8.88, 0.63, 2.68], [5.85, 9.65, 0.46], [8.77, 10.54, 8.45], [8.14, 7.17, 6.48], [1.34, 1.5, 8.64], [0.58, 2.84, 3.13], [2.15, 2.34, 0.75], [4.16, 10.11, 2.41], [0.01, 7.34, 1.47], [9.11, 6.01, 10.39], [7.66, 6.42, 3.55], [5.47, 1.25, 5.11], [5.5, 7.42, 4.64], [0.26, 8.33, 9.69], [6.18, 1.36, 1.92], [10.64, 10.21, 0.7], [6.55, 9.46, 3.51], [2.47, 4.02, 4.63], [0.55, 3.71, 6.71], [2.59, 1.38, 5.86], [6.05, 3.94, 1.99], [6.77, 6.0, 1.01], [4.98, 2.45, 10.34], [1.63, 10.08, 2.41], [8.81, 4.44, 2.21], [3.34, 8.41, 7.65], [6.18, 0.1, 8.43], [1.4, 6.92, 6.2], [10.13, 5.31, 4.38], [5.73, 8.64, 7.13], [1.62, 5.22, 1.09], [2.45, 8.14, 0.84], [3.57, 0.29, 7.89], [3.79, 5.11, 2.48], [3.54, 10.4, 10.5], [7.6, 3.02, 10.53], [0.77, 4.36, 9.32], [4.21, 5.07, 10.28], [3.74, 9.2, 4.85], [10.05, 2.23, 0.9], [9.45, 2.57, 8.73]], "Zr": [[8.89, 6.52, 1.76], [0.48, 6.23, 10.26], [4.82, 1.56, 6.96]]}}, "density": {"method": "The volume that VASP's r²SCAN+rVV10 gave after the learned potential's quench.", "known_error": "It was 4% from the measured density (root mean square) in 45 oxide glasses and dense films.", "g_per_cm3": 8.22}, "thermal_conductivity": {"method": "Calculated by the harmonic theory of Allen and Feldman, in r²SCAN+rVV10 without spin, by our plane-wave PAW DFT code. That relaxed the cell's atoms again at its volume, to 0.003 eV/Å, and found its force constants by perturbation theory, at 500 eV and Γ. They were interpolated to 4×4×4 wavevectors, with the long-ranged forces of the Born charges. A mode's diffusivity sums its couplings to the others by the heat flux, and we gave that sum's delta function a Gaussian's standard deviation of 1.3 meV, which is four spacings of the lower half of the modes. The modes have Bose–Einstein statistics, and the structure is frozen at every temperature. Anharmonicity, the long free paths of sound waves, any electrons' heat and a film's interfaces are left out.", "known_error": "It usually reads low, and it failed its check on films. For about 55 bulk oxide glasses at room temperature, it gave a median 0.8 of the measured value, and 0.65 to 1.1 for eight in ten. About a quarter of those were measured as diffusivities, which we multiplied by our own heat capacities. For 19 oxide and nitride films the median was 0.8 too, but that range was 0.5 to 1.6, and it predicted the changes between one laboratory's films no better than assuming none. In–Zn and In–Ga–Zn oxides read 0.45 to 0.75, and no oxide of Hf or Zr could be checked. Other temperatures are nearly unchecked, and the cold values can be much lower still, as Si₃N₄'s was at 100 K.", "at_300_k_w_per_m_k": 0.777, "along_x_y_and_z_at_300_k_w_per_m_k": [0.741, 0.842, 0.748], "by_temperature_w_per_m_k": {"100 K": 0.365, "150 K": 0.508, "200 K": 0.623, "250 K": 0.712, "300 K": 0.777, "400 K": 0.861, "500 K": 0.909, "600 K": 0.938}}, "dielectric_response": {"method": "Perturbation theory in r²SCAN+rVV10 by our DFT code, on a shifted 2×2×2 mesh, with the ions' part from the harmonic modes at Γ. One soft mode can dominate that part in a cell.", "known_error": "These weren't themselves checked against measurements. In 356 oxide cells both constants were a median 2% above those of a method in VASP, whose static constant erred by about 25% against measured oxides. That one was 1.6 to 1.8 times too high for five of nine films with much La or Zr, and only 0.4 to 0.6 of the four highest measured constants, those of Nb₂O₅, SrTa₂O₆, LaLuO₃ and a bismuth borate.", "electronic_dielectric_constant": 4.95, "static_dielectric_constant": 20.0, "mean_born_charges_e": {"Al": 2.99, "Hf": 4.75, "N": -3.08, "O": -2.49, "Zr": 5.04}}, "run_times": ["r²SCAN+rVV10 relaxation, perturbation theory with a field and Allen–Feldman sums in our DFT code (98 atoms): 700 s on 16 vCPUs (AMD EPYC)."]}